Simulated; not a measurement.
{"formula": "Sr5OS4", "space_group": "I4", "property": "infrared spectrum", "method": {"name": "r²SCAN+rVV10, from the harmonic vibrations at Γ and the Born charges, with the response to a field in r²SCAN", "program": "dft", "known_error": "In our tests of r²SCAN on 200 measured infrared and Raman lines of 41 crystals, half of the frequencies were within 1.6% and nine in ten within 7%, soft ones worst, but no intensity was compared with a measurement."}, "notes": ["By symmetry, the optical modes are 6B, seen in Raman spectra alone; and 7A + 7E, seen in both Raman and infrared spectra.", "Only a few kinds of bond are examined in naming a mode's motion, so it may also stretch others.", "The lines are at their harmonic, transverse frequencies. Stability away from Γ wasn't calculated. Intensities are areas, averaged over directions and for a mole of the formula as it's written. A relative one has the largest as 100, and is null where symmetry forbids the line. Brackets give the direction of the field that is absorbed. Only the main shares of the kinetic energy are given.", "The remaining notes are on the crystal's structure and ground state.", "The gap in r²SCAN+rVV10 is typically 20 to 30% too narrow, by our tests."], "caution": "Some of these results are doubtful; see the notes after them.", "values": {"infrared_active_lines": 14, "strongest_line_cm-1": 189, "its_intensity_km_per_mol": 936, "total_intensity_km_per_mol": 4038, "highest_polar_longitudinal_frequency_cm-1": 335, "lines": [{"frequency_cm-1": 72, "symmetry": "B", "relative_intensity": null, "raman_active": true, "kinetic_energy": "Sr 99%"}, {"frequency_cm-1": 100, "symmetry": "E (⊥ c)", "relative_intensity": 54, "raman_active": true, "kinetic_energy": "Sr 83%", "motion": "stretches Sr–O"}, {"frequency_cm-1": 102, "symmetry": "B", "relative_intensity": null, "raman_active": true, "kinetic_energy": "Sr 84%, S 16%"}, {"frequency_cm-1": 109, "symmetry": "E (⊥ c)", "relative_intensity": 4, "raman_active": true, "kinetic_energy": "Sr 83%, S 16%"}, {"frequency_cm-1": 114, "symmetry": "A (∥ c)", "relative_intensity": 4, "raman_active": true, "kinetic_energy": "Sr 97%"}, {"frequency_cm-1": 120, "symmetry": "A (∥ c)", "relative_intensity": 1, "raman_active": true, "kinetic_energy": "Sr 93%"}, {"frequency_cm-1": 141, "symmetry": "A (∥ c)", "relative_intensity": 1, "raman_active": true, "kinetic_energy": "Sr 97%"}, {"frequency_cm-1": 144, "symmetry": "E (⊥ c)", "relative_intensity": 10, "raman_active": true, "kinetic_energy": "Sr 88%"}, {"frequency_cm-1": 157, "symmetry": "B", "relative_intensity": null, "raman_active": true, "kinetic_energy": "Sr 89%"}, {"frequency_cm-1": 189, "symmetry": "E (⊥ c)", "relative_intensity": 100, "raman_active": true, "kinetic_energy": "S 65%, Sr 25%"}, {"frequency_cm-1": 195, "symmetry": "A (∥ c)", "relative_intensity": 0, "raman_active": true, "kinetic_energy": "S 96%"}, {"frequency_cm-1": 202, "symmetry": "A (∥ c)", "relative_intensity": 99, "raman_active": true, "kinetic_energy": "S 71%, Sr 29%"}, {"frequency_cm-1": 218, "symmetry": "B", "relative_intensity": null, "raman_active": true, "kinetic_energy": "S 88%"}, {"frequency_cm-1": 219, "symmetry": "E (⊥ c)", "relative_intensity": 9, "raman_active": true, "kinetic_energy": "S 81%, Sr 16%"}, {"frequency_cm-1": 221, "symmetry": "B", "relative_intensity": null, "raman_active": true, "kinetic_energy": "S 94%"}, {"frequency_cm-1": 226, "symmetry": "E (⊥ c)", "relative_intensity": 94, "raman_active": true, "kinetic_energy": "O 50%, S 28%, Sr 22%", "motion": "stretches Sr–O"}, {"frequency_cm-1": 240, "symmetry": "B", "relative_intensity": null, "raman_active": true, "kinetic_energy": "S 90%"}, {"frequency_cm-1": 253, "symmetry": "A (∥ c)", "relative_intensity": 19, "raman_active": true, "kinetic_energy": "S 57%, O 39%"}, {"frequency_cm-1": 261, "symmetry": "E (⊥ c)", "relative_intensity": 21, "raman_active": true, "kinetic_energy": "S 71%, O 22%"}, {"frequency_cm-1": 272, "symmetry": "A (∥ c)", "relative_intensity": 15, "raman_active": true, "kinetic_energy": "O 58%, S 41%", "motion": "stretches Sr–O"}]}, "structure": {"cell": {"a": 9.22, "c": 5.959}, "sites": [["Sr", "2a", 0, 0, 0], ["Sr", "8c", 0.0906, 0.2784, 0.4559], ["O", "2a", 0, 0, 0.415], ["S", "8c", 0.0955, 0.2992, 0.9536]], "relaxed_in": "r²SCAN+rVV10", "starting_structure": "a calculated one from the Alexandria database"}, "ground_state": {"method": "r²SCAN+rVV10", "program": "dft", "energy_above_hull_meV_per_atom": 81, "magnetic_order": "none"}, "notes_on_the_results": {"notes": ["The second strongest line, at 202 cm⁻¹, is 99% as strong as the strongest, so a small error could make them change places.", "The Born charges, as means over directions and each element's atoms, are 2.35 for Sr, −2.51 for O and −2.31 for S."]}, "run_times": {"this_property": ["r²SCAN+rVV10 finite-difference Γ-point phonons with their ground state (10 atoms, 45 k-points): 88 s on 16 vCPUs (Intel Xeon).", "r²SCAN DFPT permittivity and Born charges with their ground state (10 atoms, 45 k-points, further k-points of its own for the field's response): 14 s on 16 vCPUs (Intel Xeon).", "Together these used 27 vCPU-minutes."]}}